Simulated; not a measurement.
{"formula": "CaFeSbO5", "space_group": "C2/c", "property": "band gap", "method": {"name": "HSE06, without phonons or spin–orbit coupling, but for the values that name the coupling", "program": "dft", "known_error": "In our tests on 44 magnetic insulators of 3d metals, HSE06 missed the measured gap, mostly an edge of absorption, by 0.7 eV on average, and was usually too wide."}, "notes": ["Whether the gap is direct is judged in the zone of the magnetic cell, which is twice as large as the crystal's primitive cell and folds its bands.", "Excitations within a partly filled d shell can absorb light far below this gap.", "That is with the moments along c, and is only an estimate, since a magnet's band edges may be other states in the two methods.", "The remaining notes are on the crystal's structure and ground state.", "r²SCAN+U can choose the wrong magnetic order, or give one to a crystal that really has none."], "structure": {"cell": {"a": 6.744, "b": 9.213, "c": 7.348, "beta": 113.82}, "sites": [["Ca", "4e", 0, 0.3315, 0.25], ["Fe", "4e", 0, 0.6838, 0.25], ["Sb", "4a", 0, 0, 0], ["O", "4e", 0, 0.078, 0.25], ["O", "8f", 0.106, 0.1984, 0.6019], ["O", "8f", 0.1929, 0.4495, 0.9229]], "relaxed_in": "r²SCAN+U (U = 2.5 eV on Fe)", "starting_structure": "a calculated one from the Alexandria database"}, "values": {"band_gap_eV": 4.02, "gap_type": "direct", "least_direct_gap_eV": 4.02, "band_gap_with_spin_orbit_eV": 4.02, "sizes_of_the_largest_moments_within_atomic_spheres_μB": {"Fe": 3.81, "O": 0.14}}, "ground_state": {"method": "r²SCAN+U", "program": "dft", "energy_above_hull_meV_per_atom": 42, "band_gap_eV": 2.98, "band_gap_with_spin_orbit_eV": 2.98, "magnetic_order": "antiferromagnetic"}, "notes_on_the_results": {"notes": ["Spin–orbit coupling doesn't change the gap in r²SCAN+U on this structure, and so is taken not to change HSE06's."]}, "run_times": {"this_property": ["HSE06 single point with band energies (32 atoms, 3×3×3 k-mesh, bands at 7 k-points, spin-polarised): 1.7 min on 16 vCPUs (Intel Xeon)."]}}